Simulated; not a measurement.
{"formula": "NiAu2GaO6", "space_group": "C2/c", "property": "phonon spectrum", "method": {"name": "harmonic phonons by finite displacements in r²SCAN+U", "program": "The DFT code for the forces and phonopy 4.13 for the interpolation, with our own scripts for the force constants and sums", "known_error": "In our tests of r²SCAN on magnetic insulators, mostly with a U, the highest optical frequency at Γ, without any longitudinal shift, was typically 1% from the measured one and at worst 35% (17 crystals), and the entropy, which lacks the spins' part, up to 22% too low (4)."}, "notes": ["The force constants are from frozen waves at 6 distinct wavevectors, on a superlattice that is at least 11 Å across.", "The LO–TO splitting is from Born charges and ε∞ found by perturbation theory with PBEsol+U, on the crystal as relaxed in PBEsol+U, with a U of 6.2 eV on Ni, so the longitudinal modes and the highest frequency are less sure than the rest.", "The sums over the modes are given whether or not the crystal survives to each temperature, and leave out anharmonicity, thermal expansion and the spins' part.", "An instability between the calculated wavevectors could be missed, as could a weak one to a uniform strain.", "The Debye temperature is that of a Debye spectrum with the same mean frequency, and can lie far from the usual one, which rests on the sound waves.", "The dispersion's lines are in the reciprocal axes of the conventional cell, and run from Γ up to the wave that doubles the primitive cell. A point with * is interpolated, which is least sure for the lowest branches, and can make a real mode imaginary. At ζ = 0 the longitudinal modes have their shift for that direction.", "Wavevectors q are in the reciprocal axes of the conventional cell.", "The values leave out spin–orbit coupling.", "The remaining notes are on the crystal's structure and ground state.", "In our tests on oxides, the gap in r²SCAN with a U missed measured ones by 0.5 eV on average, and was about as often too wide as too narrow.", "r²SCAN+U can choose the wrong magnetic order, or give one to a crystal that really has none."], "values": {"has_imaginary_modes": false, "highest_frequency_cm-1": 752, "optical_frequencies_at_gamma_cm-1": [79, 104, 114, 121, 122, 137, 142, 148, 155, 161, 166, 173, 185, 197, 204, 209, 216, 232, 234, 246, 249, 252, 260, 281, 286, 293, 314, 365, 379, 382, 385, 405, 417, 428, 441, 461, 487, 495, 508, 520, 527, 566, 582, 594, 600, 639, 640, 641, 661, 687, 694, 708, 708, 715, 718, 736, 741], "frequencies_at_zone_boundary_cm-1": {"q = (1/2, 1/2, 0)": [52, 70, 87, 98, 115, 120, 123, 130, 130, 136, 137, 143, 153, 155, 157, 170, 205, 209, 221, 226, 236, 239, 245, 251, 253, 257, 260, 262, 288, 302, 368, 378, 386, 394, 410, 435, 439, 456, 467, 476, 500, 503, 508, 518, 554, 562, 586, 605, 636, 639, 658, 678, 680, 702, 704, 713, 713, 729, 742, 745], "q = (0, 0, 1/2)": [56, 56, 79, 79, 107, 107, 119, 119, 138, 138, 151, 151, 171, 171, 187, 187, 204, 204, 210, 210, 235, 235, 246, 246, 263, 263, 286, 286, 299, 299, 376, 376, 383, 383, 407, 407, 435, 435, 476, 476, 516, 516, 527, 527, 588, 588, 597, 597, 636, 636, 655, 655, 691, 691, 704, 704, 717, 717, 740, 740], "q = (1, 0, 0)": [62, 80, 82, 85, 98, 106, 113, 118, 124, 130, 139, 142, 146, 172, 198, 198, 204, 212, 215, 219, 224, 229, 232, 238, 257, 271, 274, 279, 287, 290, 360, 370, 378, 384, 420, 439, 447, 459, 489, 496, 505, 505, 507, 516, 554, 560, 572, 585, 641, 643, 649, 667, 685, 689, 708, 721, 723, 725, 739, 750], "q = (1/2, 1/2, 1/2)": [83, 95, 101, 104, 106, 112, 119, 130, 137, 141, 142, 142, 152, 154, 180, 186, 196, 200, 221, 228, 231, 235, 250, 254, 259, 260, 265, 267, 283, 286, 372, 376, 392, 405, 412, 420, 447, 456, 466, 476, 498, 499, 516, 517, 564, 569, 588, 592, 635, 640, 664, 670, 688, 688, 703, 712, 715, 720, 746, 748], "q = (1, 0, 1/2)": [83, 83, 98, 98, 114, 114, 118, 118, 136, 136, 146, 146, 170, 170, 187, 187, 201, 201, 218, 218, 231, 231, 243, 243, 251, 251, 279, 279, 288, 288, 372, 372, 381, 381, 424, 424, 460, 460, 489, 489, 502, 502, 507, 507, 565, 565, 575, 575, 636, 636, 666, 666, 691, 691, 707, 707, 723, 723, 745, 745]}, "dispersion_cm-1": {"(ζ, 0, 0)": {"ζ = 0": [0, 0, 0, 79, 104, 114, 121, 122, 140, 142, 148, 155, 161, 173, 173, 185, 197, 204, 209, 216, 232, 236, 246, 249, 252, 260, 283, 286, 294, 314, 365, 379, 382, 385, 405, 417, 428, 441, 461, 487, 495, 508, 520, 527, 571, 582, 594, 600, 640, 641, 655, 661, 687, 694, 708, 715, 718, 723, 736, 741], "ζ = 1/2*": [29, 51, 81, 97, 101, 113, 113, 118, 122, 128, 141, 147, 156, 173, 182, 187, 206, 208, 218, 220, 229, 234, 237, 238, 258, 272, 278, 283, 284, 298, 359, 366, 390, 397, 404, 426, 434, 460, 465, 492, 499, 502, 515, 523, 563, 581, 584, 587, 639, 646, 649, 665, 687, 689, 712, 715, 721, 722, 740, 744], "ζ = 1": [62, 80, 82, 85, 98, 106, 113, 118, 124, 130, 139, 142, 146, 172, 198, 198, 204, 212, 215, 219, 224, 229, 232, 238, 257, 271, 274, 279, 287, 290, 360, 370, 378, 384, 420, 439, 447, 459, 489, 496, 505, 505, 507, 516, 554, 560, 572, 585, 641, 643, 649, 667, 685, 689, 708, 721, 723, 725, 739, 750]}, "(0, ζ, 0)": {"ζ = 0": [0, 0, 0, 79, 104, 115, 121, 122, 137, 142, 148, 161, 161, 166, 174, 185, 197, 204, 209, 216, 232, 234, 246, 250, 252, 260, 281, 286, 293, 314, 366, 379, 381, 385, 405, 418, 428, 441, 461, 487, 505, 508, 520, 527, 566, 582, 594, 606, 639, 641, 659, 661, 694, 695, 708, 708, 715, 720, 736, 741], "ζ = 1/2*": [46, 72, 90, 99, 107, 113, 125, 125, 130, 131, 138, 147, 151, 157, 163, 177, 202, 206, 218, 231, 237, 242, 244, 251, 254, 256, 259, 262, 288, 303, 363, 379, 386, 402, 406, 434, 435, 457, 468, 475, 499, 505, 509, 522, 554, 567, 580, 603, 635, 638, 661, 678, 679, 701, 701, 710, 719, 726, 745, 745], "ζ = 1": [62, 80, 82, 85, 98, 106, 113, 118, 124, 130, 139, 142, 146, 172, 198, 198, 204, 212, 215, 219, 224, 229, 232, 238, 257, 271, 274, 279, 287, 290, 360, 370, 378, 384, 420, 439, 447, 459, 489, 496, 505, 505, 507, 516, 554, 560, 572, 585, 641, 643, 649, 667, 685, 689, 708, 721, 723, 725, 739, 750]}, "(0, 0, ζ)": {"ζ = 0": [0, 0, 0, 79, 104, 114, 121, 122, 141, 142, 148, 155, 161, 167, 173, 185, 197, 204, 209, 216, 232, 237, 247, 249, 252, 260, 286, 288, 309, 314, 365, 379, 385, 385, 405, 417, 428, 441, 461, 489, 495, 519, 520, 527, 582, 588, 594, 600, 639, 640, 641, 661, 687, 694, 708, 710, 715, 718, 736, 741], "ζ = 1/4*": [31, 41, 65, 76, 98, 115, 121, 125, 140, 141, 146, 147, 164, 176, 178, 180, 204, 204, 216, 220, 226, 232, 242, 254, 258, 260, 288, 289, 303, 304, 370, 379, 386, 390, 391, 422, 430, 435, 468, 485, 504, 517, 525, 527, 583, 593, 594, 599, 637, 638, 648, 660, 688, 694, 706, 709, 711, 720, 738, 741], "ζ = 1/2": [56, 56, 79, 79, 107, 107, 119, 119, 138, 138, 151, 151, 171, 171, 187, 187, 204, 204, 210, 210, 235, 235, 246, 246, 263, 263, 286, 286, 299, 299, 376, 376, 383, 383, 407, 407, 435, 435, 476, 476, 516, 516, 527, 527, 588, 588, 597, 597, 636, 636, 655, 655, 691, 691, 704, 704, 717, 717, 740, 740]}}, "density_of_states": {"bin_width_cm-1": 40, "percent_of_modes": [0, 2, 9, 10, 6, 9, 9, 4, 0, 6, 5, 4, 7, 2, 6, 3, 4, 8, 5]}, "mean_frequency_cm-1": 373, "mean_frequency_by_element_cm-1": {"Ni": 296, "Au": 160, "Ga": 203, "O": 484}, "debye_temperature_of_the_mean_frequency_K": 715, "widest_gap_cm-1": 44, "branch_groups": [{"branches": 30, "range_cm-1": [0, 314], "kinetic_energy_percent": {"Au": 38, "O": 29, "Ga": 19, "Ni": 14}}, {"branches": 14, "range_cm-1": [358, 535], "kinetic_energy_percent": {"O": 87}}, {"branches": 4, "range_cm-1": [550, 607], "kinetic_energy_percent": {"O": 88}}, {"branches": 10, "range_cm-1": [634, 729], "kinetic_energy_percent": {"O": 95}}, {"branches": 2, "range_cm-1": [736, 752], "kinetic_energy_percent": {"O": 96}}], "zero_point_energy_meV_per_atom": 69.3, "vibrational_free_energy_meV_per_atom": {"50 K": 69, "100 K": 68, "200 K": 59, "298 K": 42, "600 K": -43, "1000 K": -211}, "vibrational_entropy_J_per_K_mol_atoms": {"50 K": 1.2, "100 K": 4.8, "200 K": 12.5, "298 K": 19.2, "600 K": 34.0, "1000 K": 46.0}, "isochoric_heat_capacity_J_per_K_mol_atoms": {"50 K": 2.9, "100 K": 7.8, "200 K": 14.7, "298 K": 18.6, "600 K": 22.9, "1000 K": 24.2}, "isochoric_specific_heat_at_298_K_J_per_g_K": 0.301, "mean_on_site_force_constant_N_per_m": {"Ni": 379, "Au": 458, "Ga": 198, "O": 253}, "rms_displacement_along_one_axis_at_298_K_Å": {"Ni": 0.062, "Au": 0.058, "Ga": 0.07, "O": 0.078}, "rms_displacement_along_one_axis_at_0_K_Å": {"Ni": 0.036, "Au": 0.027, "Ga": 0.038, "O": 0.053}, "rms_displacement_by_axis_at_298_K_Å": {"Ni": {"a": 0.056, "b": 0.057, "c": 0.071}, "Au": {"a": 0.054, "b": 0.055, "c": 0.066}, "Ga": {"a": 0.067, "b": 0.072, "c": 0.073}, "O": {"a": 0.07, "b": 0.073, "c": 0.09}}}, "structure": {"cell": {"a": 11.226, "b": 7.268, "c": 5.643, "beta": 102}, "sites": [["Ni", "4e", 0, 0.112, 0.25], ["Au", "8f", 0.2418, 0.3628, 0.2415], ["Ga", "4e", 0, 0.7031, 0.25], ["O", "8f", 0.0715, 0.2965, 0.0991], ["O", "8f", 0.0857, 0.0778, 0.6281], ["O", "8f", 0.169, 0.3843, 0.7152]], "relaxed_in": "r²SCAN+U (U = 2.4 eV on Ni)", "starting_structure": "a calculated one from the Alexandria database"}, "ground_state": {"method": "r²SCAN+U", "program": "dft", "energy_above_hull_meV_per_atom": 113, "magnetic_order": "antiferromagnetic"}, "notes_on_the_results": {"notes": ["The optical frequencies at Γ are without the shift of the longitudinal modes, which takes none above the highest.", "The zone's boundary is listed only where a wave doubles the cell. The softest mode there has 51% of its kinetic energy on Au, 20% on O, 15% on Ga and 14% on Ni, and moves the atoms mostly along c. O moves furthest.", "The forces are those of its calculated antiferromagnetic order at 0 K."]}, "run_times": {"this_property": ["r²SCAN+U single point, 142 runs (spin-polarised): from 72 s (40 atoms, 128 k-points) to 12 min (80 atoms, 64 k-points) on 16 vCPUs, summing to 14 h.", "PBEsol+U single point, 4 runs (40 atoms, spin-polarised): from 15 s (24 k-points) to 70 s (105 k-points) on 16 vCPUs (Intel Xeon), summing to 2.5 min.", "PBEsol+U search for the lowest filling of the orbitals (40 atoms, 6 k-points, spin-polarised, light settings): 42 s on 4 vCPUs (Intel Xeon).", "PBEsol+U relaxation (40 atoms, 40 k-points, spin-polarised, 6 steps): 63 s on 16 vCPUs (Intel Xeon).", "PBEsol+U single point with band energies, 3 runs (40 atoms, 105 k-points, spin-polarised): from 70 s (bands at 11 k-points) to 2.1 min (bands at 87 k-points) on 16 vCPUs (Intel Xeon), summing to 4.5 min.", "PBEsol+U DFPT permittivity and Born charges with their ground state (40 atoms, 105 k-points, further k-points of its own for the field's response, spin-polarised): 16 min on 16 vCPUs (Intel Xeon).", "phonopy, phonon spectrum and thermal properties from given force constants (20 atoms): 10 s on 4 vCPUs (AMD EPYC).", "phonopy, phonon density of states from given force constants (20 atoms): 6 s on 4 vCPUs (AMD EPYC).", "phonopy, phonon dispersion from given force constants (20 atoms): 2 s on 4 vCPUs (AMD EPYC).", "Together these used 223 vCPU-hours."]}}